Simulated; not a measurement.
{"formula": "FeV2S4", "space_group": "C2/m", "property": "orbital make-up of the electronic states", "method": {"name": "r²SCAN, with Löwdin's projections of the states", "program": "our DFT code", "known_error": "In our tests on 61 crystals, our DFT code and VASP agreed within 0.05 eV on a centre and 1 point on a share nine times in ten, but another choice of orbitals often changes a share by 10 to 60% of itself, and typically moves a centre by 0.1 eV, or by 0.3 for an early metal's d and 0.7 for a metal's p."}, "notes": ["Our DFT code projects the states on free atoms' orbitals, made orthogonal by Löwdin's method, and our own script averages over energy, so counts and shares are approximate.", "A shell's centre is the mean energy of the middle 80% of its filled states, over all its element's atoms, and its marks are the means around their 10% and 90% points. Its count includes its share of the bonds, so a formally empty shell has one too.", "Energies are from the Fermi level, and states are counted down to −12 eV, or −17 for V 3d and S 3p. A shell may have gaps between its marks, so its centre is a mean and needn't be a level. Weight in a distant band can pull a mark far out, and the centre too.", "Densities of states are of both spins, and are converged to about 5%, except beside narrow peaks and in dips. Those at the Fermi level are averaged over about 0.1 eV, so beside a steep edge they take in its tail.", "The rest of the states lies in shells that aren't named, such as most elements' outer s, or in no orbital, as between the atoms. Most metals' empty p shells aren't projected on, so their neighbours' counts and shares take in part of that weight.", "The remaining notes are on the crystal's structure and ground state.", "r²SCAN can give a metal moments that are too large, or that the real one lacks, and can choose the wrong order."], "caution": "The crystal's structure or ground state is in some doubt; see the notes after the results.", "values": {"filled_shells": {"Fe 3d": {"electrons_per_atom": 6.2, "centre_eV": -4.38, "lower_mark_eV": -6.0, "upper_mark_eV": -1.4}, "V 3d": {"electrons_per_atom": 3.7, "centre_eV": -2.27, "lower_mark_eV": -6.1, "upper_mark_eV": -0.5}, "S 3p": {"electrons_per_atom": 4.7, "centre_eV": -4.03, "lower_mark_eV": -6.2, "upper_mark_eV": -1.8}}, "states_at_the_fermi_level_per_eV_per_atom": 0.16, "mean_states_per_eV_per_atom_in_ranges_from_the_fermi_level": {"−1.5 to 0 eV": 0.52, "−0.3 to 0 eV": 0.19, "0 to 0.3 eV": 0.65, "0 to 1.5 eV": 0.66}, "shares_at_the_fermi_level_percent": {"Fe 3d": 45, "V 3d": 38, "S 3p": 14, "the rest": 4}, "states_at_the_fermi_level_per_eV_per_atom_of_its_element": {"Fe 3d": 0.51, "V 3d": 0.22, "S 3p": 0.039}}, "structure": {"cell": {"a": 12.507, "b": 3.468, "c": 6.036, "beta": 117.24}, "sites": [["Fe", "2a", 0, 0, 0], ["V", "4i", 0.2561, 0, 0.2886], ["S", "4i", 0.1172, 0, 0.4513], ["S", "4i", 0.365, 0, 0.0255]], "relaxed_in": "r²SCAN", "starting_structure": "a calculated one from the Materials Project"}, "ground_state": {"method": "r²SCAN", "program": "our DFT code", "energy_above_hull_meV_per_atom": 25, "magnetic_order": "antiferromagnetic"}, "notes_on_the_results": {"notes": ["Within 1.5 eV of the Fermi level the density of states, per eV and atom and averaged over about 0.1 eV, is highest (1.05) at +0.40 eV. It stays above half of that from +0.12 to +0.72 eV. Within 1.5 eV of the Fermi level it is lowest (0.14) at −0.05 eV.", "The remaining notes are on the crystal's structure and ground state.", "In its magnetic order, a distortion strains the crystal by up to 1.1% and shifts atoms by up to 0.04 Å, which is averaged out in the structure that is given.", "The ground state's bands, in r²SCAN, touch or overlap only slightly, and that functional can close a real gap."]}, "run_times": {"this_property": ["Our DFT code, r²SCAN single point with density of states (14 atoms, 294 k-points, 1,716-point k-mesh for the density of states, spin-polarised): 90 s on 16 vCPUs (AMD EPYC)."]}}